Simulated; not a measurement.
{"formula": "BaCo2O4", "space_group": "Pmmn", "property": "Bader charges", "method": {"name": "r²SCAN+U (U = 2.3 eV on Co), with Bader's analysis of the density", "program": "our DFT code", "known_error": "In our tests on over 100 crystals, our DFT code's and VASP's mean charges of an element differed by 0.01 e in the median, and by about 0.3 e at most, in perchlorates, where our DFT code's match a calculation with all the electrons."}, "notes": ["A Bader charge is not an oxidation state: in a salt it's usually smaller, and in an alloy it also counts how the atoms share the space.", "Our own script averages the atoms' charges, and gives any maximum of the density on a bond between two like atoms of a non-metal or metalloid to those atoms.", "The remaining notes are on the crystal's structure and ground state.", "In a compound of low-spin Fe, Co or Ni without moments, the gap in r²SCAN+U can be too wide as well as too narrow."], "values": {"mean_charges_e": {"Ba": 1.58, "Co": 1.48, "O": -1.13}, "mean_basin_volumes_Å3": {"Ba": 24.8, "Co": 7.3, "O": 11.7}}, "structure": {"origin_choice": 2, "cell": {"a": 5.736, "b": 12.08, "c": 4.984}, "sites": [["Ba", "2a", 0.25, 0.25, 0.1276], ["Ba", "2b", 0.25, 0.75, 0.4452], ["Co", "4c", 0, 0, 0], ["Co", "4e", 0.25, 0.0022, 0.4993], ["O", "4e", 0.25, 0.0822, 0.8263], ["O", "4e", 0.25, 0.579, 0.1616], ["O", "8g", 0.0021, 0.583, 0.666]], "relaxed_in": "r²SCAN+U (U = 2.3 eV on Co)", "starting_structure": "a guess, made by putting other elements into another crystal's structure, and relaxing or resizing it with learned potentials"}, "ground_state": {"method": "r²SCAN+U", "program": "our DFT code", "energy_above_hull_meV_per_atom": 14, "magnetic_order": "none"}, "run_times": {"this_property": ["Our DFT code, r²SCAN+U single point with Bader charges (28 atoms, 120 k-points): 33 s on 16 vCPUs (AMD EPYC)."]}}